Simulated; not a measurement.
{"step": "WO2Cl2* → WOCl2* + O*", "covered_by": "N(CH3)2*, 5 in the cell, or 4.0 a nm²", "face": "tetragonal WSi₂(112)", "about": "Part of a network of reactions for the thermal atomic layer deposition of WSi2 on itself. The slab was cut from the crystal at rev-vdW-DF2's lattice (a = 3.226, c = 7.858 Å), and is 8.4 Å thick, with its lowest 57% of atoms held and Si outermost. In rev-vdW-DF2 it had the lowest surface energy of 19 endings of 9 low-index faces that aren't polar, each in its smallest cell, at chemical potentials midway between those of the film's equilibria with its two neighbouring solids. In rev-vdW-DF2's tests of this slab with Cl, CO and an adatom, a finer k-mesh than the energies' moved an energy of adsorption by up to 0.005 eV (0.3%), a wider cell (where the site was the same) by 0.04 eV (2.4%), and more held layers by 0.09 eV (5.5%), where the percentages are of those energies' mean size. Its outer atoms shift off their symmetric places, in patterns that lie within 0.02 eV a cell of one another. The film is taken to be this form of the crystal, though it may grow in another, or be amorphous.", "method": "Plane-wave PAW DFT in our DFT code. rev-vdW-DF2 made the structures and vibrations, from starts that learned potentials proposed, and r²SCAN+rVV10, optB88-vdW and RPBE are single points on those structures. optB88-vdW is close kin to rev-vdW-DF2, so their agreement shows little. RPBE has no dispersion, so it binds large fragments too weakly, to the slab and to each other. A star marks what is adsorbed. Energies are electronic, with no zero-point energy unless they say so. PET-MAD ran with D3 dispersion. The slab is W24Si60, with its lowest 48 atoms held, in a cell of 1.24 nm² by 25 Å, with a dipole correction. Its k-mesh is 2×2 shifted for structures and 3×3 for energies, which are extrapolated from a Gaussian smearing of 0.2 eV. Each energy had a search for lower electronic states. rev-vdW-DF2's also tested for a magnet, and the other methods have spin only where it found one. In a bond or a structure the slab's atoms are marked (s) and the layer's (l), and z is from the slab's highest atom under the layer alone. Atoms count as bonded within 1.22 times the sum of their covalent radii plus 0.1 Å, and hollows of different stacking aren't told apart. Wavenumbers are with the slab held still, so by the reduced mass the stretch of a bond to one of its atoms is too low, by up to about half where that atom is much the lighter. The layer is held still too, so the stretch of a heavy atom's bond to one of its light atoms can be several times too low. The layer's copies are spectators, and whatever the equation names is added to them. Every structure has that same count, which stay whole on the slab but are arranged anew, and its energy is taken against the layer alone, as its own search arranged it, which needn't be the lowest way. What is added can squeeze the spectators into the rest of a small cell, which can cost more than on a wide face at this coverage. Only a metal atom that is added, bare or in a complex, may bond to spectators, and not if one of its ligands is their like. Any other bond to one counts as another species, and so as another step. Whether such a layer would form, or last at a process's temperature, isn't tested here. Each reactant and product is at its lowest found, in a cell of its own with the whole layer. But WO2Cl2* was sought by landing the free molecule, so a lower form may lie behind a barrier. A path may pass through such a form, and the values still count from the given one.", "the_layer_alone_in_rev-vdW-DF2": {"copies_by_their_bonds": {"N to 1 Si": 5}}, "search": "The learned potential PET-MAD began 18 scans and 40 guesses with the bonds half made, tried tops in 112 further arrangements of the spectators, and refined the lowest. DFT tried 2 of its lowest paths, and a lower one may exist. Moves between sites, of the spectators too, are taken to be faster than the step.", "known_errors": ["Against 15 barriers of small molecules on Ru, Rh, Ir and NiAl, derived from measurements (three are those of functionals that match molecular beams, one of them RPBE), the mean absolute error was 0.41 eV (46% of the mean size) in rev-vdW-DF2, 0.50 (55%) in r²SCAN+rVV10, 0.35 (39%) in optB88-vdW and 0.16 (18%) in RPBE. On average rev-vdW-DF2 put the 7 from the gas 0.56 eV (77%) too low, the 5 splittings on the surface 0.29 eV (31%) too low and the 3 recombinations 0.28 eV (22%) too high. In rev-vdW-DF2, 29 differences between them of over 0.2 eV (0.87 on average) were 58% off, and 86% had the right sign. So rev-vdW-DF2 missed our pass mark (0.2 eV and 25%, with differences under 50% off and 85% right in sign). RPBE met it. Trends between faces are barely tested. No measured case had a halogen, a precursor or a large ligand, or was on Mo or a silicide.", "In all 26 whole reactions that were checked against tabulated enthalpies (of metal halides, carbonyls and RuO₄), all four methods put the way from the gaseous precursor to the film too far uphill, by a mean 1.6 to 1.9 eV a molecule (47% to 57% of the mean size). Their spread doesn't show this error, and how it's shared among the steps is unknown.", "That check is of clean faces. Among spectators only two values were checked, water's binding among O on Ru and CO's barrier to burning among O on Rh (with 0.44 of a layer, against the measured 0.5), and the mean absolute error was 0.18 eV (20% of the mean size) in rev-vdW-DF2, 0.33 (37%) in r²SCAN+rVV10, 0.18 (21%) in optB88-vdW and 0.27 (30%) in RPBE. These are too few for a pass.", "A lower arrangement may exist. A fragment that is no step's reactant has seldom had such a start.", "Of 161 random states and tops on covered faces, a search twice as long from another seed found one lower by over 0.1 eV for 29 (18%), by 1.12 eV at most, and only a higher one for 25. It found one for 1 of the 2 that had none.", "In 14 random cases with no spin in the narrower cells, VASP's r²SCAN+rVV10 gave the saddles' heights over their two ends within 0.008 eV of this program's on average (1.0% of their mean size), and 0.04 eV at worst."], "outcome": "The top is a saddle that was converged on DFT's forces, with a negative curvature along its mode. DFT relaxations from its two sides gave the structures before and after it. Those could stop at 0.05 eV/Å, so either may be a shelf and no true minimum.", "top_above_the_reactants_eV": {"covered": {"rev-vdW-DF2": 0.95, "r²SCAN+rVV10": 1.05, "optB88-vdW": 0.86, "RPBE": 0.85, "range": "0.20 eV, 22% of their mean size (0.19 eV without RPBE)"}, "clean": {"rev-vdW-DF2": 1.09, "r²SCAN+rVV10": 1.17, "optB88-vdW": 1.03, "RPBE": 1.17}}, "top_above_the_free_molecule_eV": {"covered": {"rev-vdW-DF2": -0.54, "r²SCAN+rVV10": -0.92, "optB88-vdW": -0.75, "RPBE": 2.24, "range": "3.16 eV, 284% of their mean size (0.38 eV without RPBE)", "signs": "differ, but only by RPBE's"}, "clean": {"rev-vdW-DF2": -1.85, "r²SCAN+rVV10": -2.16, "optB88-vdW": -1.95, "RPBE": -0.28}}, "rise_of_the_top_from_the_clean_face_eV": {"rev-vdW-DF2": 1.31, "r²SCAN+rVV10": 1.24, "optB88-vdW": 1.2, "RPBE": 2.52, "range": "1.32 eV, 84% of their mean size (0.11 eV without RPBE)", "signs": "agree"}, "rates": {"about": "By transition-state theory, at kT/h over the highest in free energy of the top and the two sides, with no tunnelling, diffusion or count of equivalent paths. Where two fragments meet, a constant is per site, and is to be multiplied by both coverages. The adsorbate's atoms vibrate harmonically on a rigid slab, with imaginary modes and those under 50 cm⁻¹ raised to that, which understates the entropy of what is loosely bound. They leave out the layer's own vibrations and the entropy of its arrangements. The products apart have no energy here, so no rise to them is counted.", "°C": [200, 300, 400], "forward": {"rev-vdW-DF2_zero_point_change_to_the_top_eV": -0.03, "rev-vdW-DF2_prefactor_over_the_top_at_300_°C_per_s": "5.1e+12", "log10_rate_constant_per_s": {"rev-vdW-DF2": [2.9, 4.6, 5.9], "r²SCAN+rVV10": [1.8, 3.7, 5.1], "optB88-vdW": [3.8, 5.4, 6.5], "RPBE": [3.9, 5.5, 6.6], "range": [2.1, 1.8, 1.5], "range_without_RPBE": [2.0, 1.7, 1.4]}}, "from_the_gas": {"about": "Of an ideal gas that is trapped at every collision, and then either leaves or takes this step, on 15 sites a nm². It assumes a free way to where the path begins, which may be a ready hole in the layer, so the real chance may be orders of magnitude lower.", "collisions_per_site_and_s_at_10_Pa": [4800.0, 4300.0, 4000.0], "log10_chance_per_collision_if_the_way_in_is_free": {"rev-vdW-DF2": [-0.6, -1.3, -1.9], "r²SCAN+rVV10": [0.0, 0.0, 0.0], "optB88-vdW": [0.0, -0.1, -0.5], "RPBE": [-30.1, -25.8, -22.7], "range": [30.1, 25.8, 22.7], "range_without_RPBE": [0.6, 1.3, 1.9]}}}, "in_rev-vdW-DF2": {"apart": {"WO2Cl2*": "W to 2 Si and 1 W; O to 1 Si (×2)"}, "along_the_path": {"before": {"eV_against_the_top_on_the_structures_mesh": -0.2, "parting_W1–O5_Å": 2.34, "bonded": "W to 4 Si and 1 W; O to 1 Si; O to 2 Si"}, "top": {"eV_against_the_top_on_the_structures_mesh": 0.0, "parting_W1–O5_Å": 2.99, "bonded": "W to 4 Si and 1 W; O to 1 Si; O to 2 Si"}, "after": {"eV_against_the_top_on_the_structures_mesh": -0.37, "parting_W1–O5_Å": 3.42, "bonded": "W to 3 Si and 1 W; O to 1 Si; O to 2 Si"}}, "at_the_top": {"bonds_to_the_slab_Å": {"W1–W(s)": [2.56], "W1–Si(s)": [2.56, 2.69, 2.77, 3.06], "O4–Si(s)": [1.69], "O5–Si(s)": [1.7, 1.75]}, "own_bonds_Å": {"W1–Cl2": 2.33, "W1–Cl3": 2.42, "W1–O4": 1.98}, "bader_charge_e": -2.67, "bader_charges_e": {"W1": 1.35, "Cl2": -0.54, "Cl3": -0.57, "O4": -1.32, "O5": -1.6}, "work_function_eV": {"the_layer_alone": 3.69, "with_it": 4.29}, "wavenumbers_cm-1": "49i 68 84 110 115 137 160 188 200 274 324 477 496 581 607", "to_the_nearest_spectators_Å": ["Cl2–H(l) 2.60", "Cl2–H(l) 2.63", "Cl3–H(l) 2.68"], "structure_Å": "W1 0.00 0.00 1.14; Cl2 1.13 -1.41 2.62; Cl3 -0.27 1.58 2.95; O4 -1.82 -0.73 1.45; O5 2.88 -0.10 0.36; W(s) -0.05 -0.37 -1.38; Si(s) 2.18 -1.39 -0.49; Si(s) -1.01 2.00 -0.50; Si(s) 1.91 1.33 0.09; Si(s) -1.91 -1.45 -0.08; H(l) 0.27 -3.82 3.07; H(l) 3.65 -0.66 2.77; H(l) -2.92 1.15 3.04"}}, "notes": ["In RPBE the reactant lies above the free molecule at this structure, so barriers and rates from that state mean little there."], "doubts": ["The barrier to getting through the layer from the gas has no estimate here, and may be what limits this step.", "Some of these results are doubtful; see the notes after them."], "notes_on_the_results": {"doubts": ["WO2Cl2*, with the layer, moves an atom of the slab by about 1.14 Å, so it doesn't simply lie on the face as that was cut.", "On PET-MAD 13 of 112 starts of WO2Cl2* on the clean face broke up, so it may split as it lands. Its state is only the lowest that stayed whole.", "The top, with the layer, moves an atom of the slab by about 1.13 Å, so it doesn't simply lie on the face as that was cut."]}, "run_times": ["a search for a fragment's layers with the learned potential PET-MAD (165 atoms): 5,395 s on 16 vCPUs (AMD EPYC).", "anneals by molecular dynamics, and relaxations with a learned potential, and not DFT (129 atoms): 86 s on one shared H100.", "relaxations with a learned potential, and not DFT (129 atoms): 1 s on one shared H100.", "rev-vdW-DF2 relaxation of a slab in our DFT code, 5 runs (129 atoms): 134 to 363 s each on 16 vCPUs (AMD EPYC, Intel Xeon).", "rev-vdW-DF2 single point on a slab in our DFT code, with a search for lower electronic states, 3 runs (129 to 134 atoms): 35 to 762 s each on 16 vCPUs (AMD EPYC, Intel Xeon).", "a search for a fragment's poses with the learned potential PET-MAD (89 atoms): 1,208 s on 16 vCPUs (AMD EPYC).", "a search for a step's saddles with the learned potential PET-MAD, 2 runs (89 to 134 atoms): 738 to 5,369 s each on 16 vCPUs (AMD EPYC, Intel Xeon).", "a search for a fragment's poses among spectators with the learned potential PET-MAD (134 atoms): 1,489 s on 16 vCPUs (Intel Xeon).", "rev-vdW-DF2 search for a saddle and its ends in our DFT code, with the learned potential PET-MAD choosing the steps (134 atoms): 2,674 s on 16 vCPUs (Intel Xeon).", "r²SCAN+rVV10 single point on a slab in our DFT code, with a search for lower electronic states, 2 runs (129 to 134 atoms): 169 to 444 s each on 16 vCPUs (AMD EPYC, Intel Xeon).", "optB88-vdW single point on a slab in our DFT code, with a search for lower electronic states, 2 runs (129 to 134 atoms): 49 to 59 s each on 16 vCPUs (AMD EPYC).", "RPBE single point on a slab in our DFT code, with a search for lower electronic states, 2 runs (129 to 134 atoms): 60 to 129 s each on 16 vCPUs (AMD EPYC, Intel Xeon).", "rev-vdW-DF2 force constants of an adsorbate by finite differences in our DFT code (134 atoms): 1,170 s on 16 vCPUs (Intel Xeon)."]}